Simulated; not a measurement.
{"formula": "GaSnBiTe", "space_group": "R3m", "property": "band gap", "method": {"name": "HSE06, without phonons or spin–orbit coupling, but for the values that name the coupling", "program": "dft", "known_error": "In our tests on 27 semiconductors to which it gave under 1 eV, HSE06 missed the measured gap by 0.2 eV on average."}, "notes": ["HSE06's band edges were sought on its k-mesh, at points where the ground state's bands lie at or near their edges, and where its own levels pointed to a narrower gap. So a place that symmetry doesn't fix is usually taken from those bands, and is only rough.", "The change that spin–orbit coupling makes to the gap is from HSE06 made self-consistent with it.", "In our tests on 16 gaps under 4 eV, HSE06 with the coupling was 0.2 eV narrower than measured on average, and it can be 1 eV narrower in an ionic crystal.", "Coordinates of k are in the reciprocal axes of the conventional cell."], "caution": "Some of these results are doubtful; see the notes after them.", "values": {"band_gap_eV": 0.16, "gap_type": "indirect", "valence_top_at": "near k = (0.04, 0.04, 1.5)", "conduction_bottom_at": "zone-boundary point k = (0.5, 0, 0.5)", "least_direct_gap_eV": 0.37, "least_direct_gap_at": "near k = (0.01, 0.01, 1.5)", "band_gap_with_spin_orbit_eV": 0.0}, "structure": {"cell": {"a": 4.295, "c": 25.515}, "sites": [["Ga", "3a", 0, 0, 0], ["Sn", "3a", 0, 0, 0.1021], ["Bi", "3a", 0, 0, 0.8254], ["Te", "3a", 0, 0, 0.2878]], "relaxed_in": "r²SCAN+rVV10", "starting_structure": "a calculated one from the Alexandria database"}, "ground_state": {"method": "r²SCAN+rVV10", "program": "dft", "energy_above_hull_meV_per_atom": 78, "band_gap_eV": 0.0, "band_gap_with_spin_orbit_eV": 0.0, "magnetic_order": "none"}, "notes_on_the_results": {"notes": ["With the coupling, any gap is under 0.05 eV.", "The remaining notes are on the crystal's structure and ground state.", "The ground state's bands, in r²SCAN+rVV10, touch or overlap only slightly, and that functional can close a real gap.", "Spin–orbit coupling takes the ground state's density of states at the Fermi level from 0.04 to 0.11 per eV per atom."]}, "run_times": {"this_property": ["HSE06 single point with band energies, 4 runs (4 atoms, 128 k-points): from 21 s (bands at 7 k-points) to 29 s (bands at 3 k-points) on 16 vCPUs (AMD EPYC), summing to 1.7 min.", "HSE06+SOC single point with band energies (4 atoms, 128 k-points, bands at 3 k-points): 3.7 min on 16 vCPUs (AMD EPYC).", "Together these used 86 vCPU-minutes."]}}